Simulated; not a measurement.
{"formula": "ZnF2", "space_group": "Pbcn", "property": "Seebeck coefficient against doping and temperature", "of": {"carriers": "holes"}, "method": {"name": "Boltzmann equation at a constant relaxation time, on HSE06's bands with spin–orbit coupling, as our own script fitted them to its levels and r²SCAN's", "program": "The DFT code and BoltzTraP2 26.3.1", "known_error": "In our only tests with gaps over 1 eV in r²SCAN, on three oxides and TiCoSb, whose gaps reach 2.2 eV, it fell short of all 14 measured coefficients, typically by a third."}, "notes": ["BoltzTraP2 interpolated the bands from 393 k-points that symmetry leaves distinct, and misses further points near the edges by about 1 meV.", "Each mass is that of one parabolic band with as many holes and the same conductivity or Seebeck coefficient.", "The values without an axis are for grains of all orientations side by side.", "While one sign of carrier conducts, the coefficient depends on how the relaxation time changes with energy, and not on its length. The second set of values has scattering in proportion to the density of states, which in doped crystals missed measurements by more, nearly always falling short, and sometimes had the wrong sign.", "Doping only moves the Fermi level in the static crystal's bands, which is crude at 10²¹ per cm³. Phonon drag and polarons are left out, and whether the crystal can be so doped or so heated isn't calculated.", "The remaining notes are on the crystal's structure and ground state.", "The gap of a halide in r²SCAN is typically 25 to 35% too narrow, by our tests."], "caution": "Some of these results are doubtful; see the notes after them.", "values": {"net_doping_per_cm3": [1e+18, 1e+19, 1e+20, 1e+21], "seebeck_coefficient_microvolt_per_K": {"300 K": [869, 671, 473, 276], "600 K": [917, 719, 520, 321], "900 K": [939, 740, 542, 343]}, "seebeck_coefficient_with_scattering_by_density_of_states_microvolt_per_K": {"300 K": [804, 606, 410, 230], "600 K": [916, 717, 519, 324], "900 K": [954, 756, 558, 360]}, "seebeck_coefficient_by_axis_microvolt_per_K": {"a": {"300 K": [896, 698, 499, 298], "600 K": [921, 723, 524, 324], "900 K": [937, 738, 540, 340]}, "b": {"300 K": [838, 639, 441, 246], "600 K": [894, 695, 497, 298], "900 K": [921, 723, 524, 326]}, "c": {"300 K": [911, 713, 514, 316], "600 K": [950, 752, 554, 354], "900 K": [964, 766, 567, 368]}}, "conductivity_over_relaxation_time_1e18_per_ohm_m_s": {"300 K": [0.0068, 0.068, 0.68, 6.8], "600 K": [0.006, 0.06, 0.6, 6.0], "900 K": [0.0054, 0.054, 0.54, 5.4]}, "conductivity_over_relaxation_time_by_axis_1e18_per_ohm_m_s": {"a": {"300 K": [0.0064, 0.064, 0.64, 6.7], "600 K": [0.0063, 0.063, 0.63, 6.3], "900 K": [0.0057, 0.057, 0.57, 5.7]}, "b": {"300 K": [0.01, 0.1, 1.0, 9.9], "600 K": [0.0073, 0.073, 0.73, 7.1], "900 K": [0.006, 0.06, 0.6, 5.9]}, "c": {"300 K": [0.0037, 0.037, 0.37, 3.9], "600 K": [0.0044, 0.044, 0.44, 4.5], "900 K": [0.0046, 0.046, 0.46, 4.6]}}, "fermi_level_below_the_valence_band_top_eV": {"300 K": [-0.19, -0.13, -0.07, -0.01], "600 K": [-0.44, -0.32, -0.2, -0.08], "900 K": [-0.7, -0.52, -0.34, -0.16]}, "conductivity_mass_in_electron_masses": {"300 K": [4.1, 4.1, 4.1, 4.1], "600 K": [4.7, 4.7, 4.7, 4.7], "900 K": [5.2, 5.2, 5.2, 5.3]}, "seebeck_mass_in_electron_masses": {"300 K": [18, 18, 18, 18], "600 K": [13, 13, 13, 13], "900 K": [10, 10, 10, 10]}, "highest_power_factor_over_relaxation_time_1e10_W_per_m_K2_s": {"300 K": 52, "600 K": 62, "900 K": 63}, "doping_at_that_power_factor_per_cm3": {"300 K": 1e+21, "600 K": 1e+21, "900 K": 1e+21}, "seebeck_coefficient_at_that_power_factor_microvolt_per_K": {"300 K": 276, "600 K": 321, "900 K": 343}, "gap_of_these_bands_eV": 6.26}, "structure": {"cell": {"a": 4.675, "b": 5.659, "c": 5.138}, "sites": [["Zn", "4c", 0, 0.162, 0.25], ["F", "8d", 0.2315, 0.1121, 0.5804]], "relaxed_in": "r²SCAN", "starting_structure": "a calculated one from the Materials Project"}, "ground_state": {"method": "r²SCAN", "program": "dft", "energy_above_hull_meV_per_atom": 0, "magnetic_order": "none"}, "notes_on_the_results": {"notes": ["The bands are r²SCAN's, corrected by a fit to HSE06's own levels at 42 k-points. Near the edges the fit misses a point that is left out of it by about 3 meV, on average.", "The bands have a gap of 6.26 eV, against a gap of 4.42 eV in r²SCAN with spin–orbit coupling.", "Within 0.3 eV of their top, the valence bands have maxima at Γ (one valley), at Γ (one valley, 0.02 eV lower), at the zone-boundary point k = (0.5, 0.5, 0) (one valley, 0.05 eV lower), at the zone-boundary point k = (0, 0, 0.5) (one valley, 0.06 eV lower) and further off at other points. Here k is in the reciprocal axes of the conventional cell. Valleys with a barrier of under 15 meV between them count as one.", "The highest power factor is sought among the dopings of 10¹⁷ to 10²¹ per cm³ that give the coefficient the carriers' own sign, and leave the Fermi level within 0.5 eV of the gap. At 300, 600 and 900 K it is still rising at one of those limits."]}, "run_times": {"this_property": ["r²SCAN+SOC single point with band energies, 8 runs (12 atoms, 72 k-points): from 7 s (bands at 12 k-points) to 27 s (bands at 34 k-points) on 16 vCPUs, summing to 2.1 min.", "Gaussian-process model of a hybrid's correction to the bands, 3 runs: 1 to 4 s each on 4 vCPUs (AMD EPYC), summing to 7 s.", "HSE06+SOC single point with band energies, 2 runs (12 atoms, 36 k-points, light settings): 57 s (bands at 12 k-points) and 71 s (bands at 18 k-points) on 16 vCPUs (AMD EPYC).", "BoltzTraP2, band interpolation and Boltzmann transport (12 atoms, 11 bands, 393 irreducible k-points): 9 s on 4 vCPUs (AMD EPYC).", "BoltzTraP2, band interpolation and search for valleys (12 atoms, 11 bands, 393 irreducible k-points): 5 s on 4 vCPUs (AMD EPYC).", "Together these used 69 vCPU-minutes."]}}